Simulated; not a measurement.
{"series": "The cleavage of B20 crystals on (1 0 0)", "what_changes": "the crystal", "about": "These values are gathered from the members' own records, and the series may have further members that aren't given here. A pair of members is compared in the methods that have both. The methods disagree on it if two put it in opposite orders, each by more than any stated margin, and it's otherwise too close to tell if one is within that margin. Signs are counted likewise. A percentage is null where the mean size is within the margin. Agreement between methods doesn't show that they're right.", "quantities": [{"quantity": "the lowest relaxed work of separation, in J/m²", "methods_and_checks": ["The work of separation is the energy to part the crystal at a cut, per unit area, and so is the sum of the two new faces' energies. The rigid one moves the two sides apart with no atom relaxed, and the traction is its slope with the opening. r²SCAN relaxed a member in VASP 6.6.1 (a patched build), and any other functional is a single point on its structures, strained to its own lattice but for HSE06 and r²SCAN+rVV10. The main method missed its check against published measurements, most of them taken from abstracts or at second hand: Griffith's toughness was off by 64% (1.3 MPa√m) at the median of 12 measured planes of metallic crystals, and too low in 9, as plastic flow adds to the real one, and the order was right in 60% of the pairs whose measurements differ by over 30%. The plane of lowest toughness was one that is seen to cleave most readily in 36 of 47 crystals."], "members": [{"member": "CoSi", "note": "From either of two starts, a single point for PBEsol's value kept under half the moments of the state that it repeats, so it may be another magnetic state's. From either of two starts, a single point for RPBE's value kept under half the moments of the state that it repeats, so it may be another magnetic state's. r²SCAN gave the host's atoms at the faces moments of up to 1.1 μB, though the crystal isn't a magnet. It tends to overstate metals' magnetism.", "r2SCAN": 4.05, "PBEsol": 4.61, "RPBE": 3.53, "r2SCAN+rVV10": 4.69}, {"member": "RhSi", "r2SCAN": 3.03, "PBEsol": 3.42, "RPBE": 2.43, "r2SCAN+rVV10": 3.69}], "agreement": {"margin": 0.03, "all methods": {"on_each_member's_sign": {"agree": 2, "disagree": 0}, "on_each_pair's_order": {"agree": 1, "disagree": 0}}, "PBEsol against r2SCAN": {"on_each_member's_sign": {"agree": 2, "disagree": 0}, "on_each_pair's_order": {"agree": 1, "disagree": 0}, "mean_difference": 0.475, "mean_absolute_difference_as_percent_of_the_mean_size": 13.4, "mean_absolute_difference_in_changes_between_members_as_percent_of_their_mean_size": 16.7}, "RPBE against r2SCAN": {"on_each_member's_sign": {"agree": 2, "disagree": 0}, "on_each_pair's_order": {"agree": 1, "disagree": 0}, "mean_difference": -0.56, "mean_absolute_difference_as_percent_of_the_mean_size": 15.8, "mean_absolute_difference_in_changes_between_members_as_percent_of_their_mean_size": 7.8}, "r2SCAN+rVV10 against r2SCAN": {"on_each_member's_sign": {"agree": 2, "disagree": 0}, "on_each_pair's_order": {"agree": 1, "disagree": 0}, "mean_difference": 0.65, "mean_absolute_difference_as_percent_of_the_mean_size": 18.4, "mean_absolute_difference_in_changes_between_members_as_percent_of_their_mean_size": 2.0}}}, {"quantity": "the rigid work of separation, in J/m²", "methods_and_checks": ["The work of separation is the energy to part the crystal at a cut, per unit area, and so is the sum of the two new faces' energies. The rigid one moves the two sides apart with no atom relaxed, and the traction is its slope with the opening. r²SCAN relaxed a member in VASP 6.6.1 (a patched build), and any other functional is a single point on its structures, strained to its own lattice but for HSE06 and r²SCAN+rVV10. The main method missed its check against published measurements, most of them taken from abstracts or at second hand: Griffith's toughness was off by 64% (1.3 MPa√m) at the median of 12 measured planes of metallic crystals, and too low in 9, as plastic flow adds to the real one, and the order was right in 60% of the pairs whose measurements differ by over 30%. The plane of lowest toughness was one that is seen to cleave most readily in 36 of 47 crystals."], "members": [{"member": "CoSi", "note": "From either of two starts, a single point for PBEsol's value kept under half the moments of the state that it repeats, so it may be another magnetic state's. From either of two starts, a single point for RPBE's value kept under half the moments of the state that it repeats, so it may be another magnetic state's. r²SCAN gave the host's atoms at the faces moments of up to 1.1 μB, though the crystal isn't a magnet. It tends to overstate metals' magnetism.", "r2SCAN": 4.33, "PBEsol": 4.86, "RPBE": 3.75, "r2SCAN+rVV10": 4.97}, {"member": "RhSi", "r2SCAN": 3.34, "PBEsol": 3.71, "RPBE": 2.71, "r2SCAN+rVV10": 4.0}], "agreement": {"margin": 0.03, "all methods": {"on_each_member's_sign": {"agree": 2, "disagree": 0}, "on_each_pair's_order": {"agree": 1, "disagree": 0}}, "PBEsol against r2SCAN": {"on_each_member's_sign": {"agree": 2, "disagree": 0}, "on_each_pair's_order": {"agree": 1, "disagree": 0}, "mean_difference": 0.45, "mean_absolute_difference_as_percent_of_the_mean_size": 11.7, "mean_absolute_difference_in_changes_between_members_as_percent_of_their_mean_size": 16.2}, "RPBE against r2SCAN": {"on_each_member's_sign": {"agree": 2, "disagree": 0}, "on_each_pair's_order": {"agree": 1, "disagree": 0}, "mean_difference": -0.605, "mean_absolute_difference_as_percent_of_the_mean_size": 15.8, "mean_absolute_difference_in_changes_between_members_as_percent_of_their_mean_size": 5.1}, "r2SCAN+rVV10 against r2SCAN": {"on_each_member's_sign": {"agree": 2, "disagree": 0}, "on_each_pair's_order": {"agree": 1, "disagree": 0}, "mean_difference": 0.65, "mean_absolute_difference_as_percent_of_the_mean_size": 16.9, "mean_absolute_difference_in_changes_between_members_as_percent_of_their_mean_size": 2.0}}}, {"quantity": "the peak of the rigid traction, in GPa", "methods_and_checks": ["The work of separation is the energy to part the crystal at a cut, per unit area, and so is the sum of the two new faces' energies. The rigid one moves the two sides apart with no atom relaxed, and the traction is its slope with the opening. r²SCAN relaxed a member in VASP 6.6.1 (a patched build), and any other functional is a single point on its structures, strained to its own lattice but for HSE06 and r²SCAN+rVV10. The main method missed its check against published measurements, most of them taken from abstracts or at second hand: Griffith's toughness was off by 64% (1.3 MPa√m) at the median of 12 measured planes of metallic crystals, and too low in 9, as plastic flow adds to the real one, and the order was right in 60% of the pairs whose measurements differ by over 30%. The plane of lowest toughness was one that is seen to cleave most readily in 36 of 47 crystals."], "members": [{"member": "CoSi", "note": "From either of two starts, a single point for PBEsol's value kept under half the moments of the state that it repeats, so it may be another magnetic state's. From either of two starts, a single point for RPBE's value kept under half the moments of the state that it repeats, so it may be another magnetic state's. r²SCAN gave the host's atoms at the faces moments of up to 1.1 μB, though the crystal isn't a magnet. It tends to overstate metals' magnetism.", "r2SCAN": 35.1, "PBEsol": 35.3, "RPBE": 29.9, "r2SCAN+rVV10": 36.6}, {"member": "RhSi", "r2SCAN": 25.1, "PBEsol": 26.8, "RPBE": 22.1, "r2SCAN+rVV10": 26.6}], "agreement": {"margin": 0.3, "all methods": {"on_each_member's_sign": {"agree": 2, "disagree": 0}, "on_each_pair's_order": {"agree": 1, "disagree": 0}}, "PBEsol against r2SCAN": {"on_each_member's_sign": {"agree": 2, "disagree": 0}, "on_each_pair's_order": {"agree": 1, "disagree": 0}, "mean_difference": 0.95, "mean_absolute_difference_as_percent_of_the_mean_size": 3.2, "mean_absolute_difference_in_changes_between_members_as_percent_of_their_mean_size": 15.0}, "RPBE against r2SCAN": {"on_each_member's_sign": {"agree": 2, "disagree": 0}, "on_each_pair's_order": {"agree": 1, "disagree": 0}, "mean_difference": -4.1, "mean_absolute_difference_as_percent_of_the_mean_size": 13.6, "mean_absolute_difference_in_changes_between_members_as_percent_of_their_mean_size": 22.0}, "r2SCAN+rVV10 against r2SCAN": {"on_each_member's_sign": {"agree": 2, "disagree": 0}, "on_each_pair's_order": {"agree": 1, "disagree": 0}, "mean_difference": 1.5, "mean_absolute_difference_as_percent_of_the_mean_size": 5.0, "mean_absolute_difference_in_changes_between_members_as_percent_of_their_mean_size": 0.0}}}, {"quantity": "Griffith's toughness at its least, in MPa√m", "methods_and_checks": ["The work of separation is the energy to part the crystal at a cut, per unit area, and so is the sum of the two new faces' energies. The rigid one moves the two sides apart with no atom relaxed, and the traction is its slope with the opening. r²SCAN relaxed a member in VASP 6.6.1 (a patched build), and any other functional is a single point on its structures, strained to its own lattice but for HSE06 and r²SCAN+rVV10. The main method missed its check against published measurements, most of them taken from abstracts or at second hand: Griffith's toughness was off by 64% (1.3 MPa√m) at the median of 12 measured planes of metallic crystals, and too low in 9, as plastic flow adds to the real one, and the order was right in 60% of the pairs whose measurements differ by over 30%. The plane of lowest toughness was one that is seen to cleave most readily in 36 of 47 crystals."], "members": [{"member": "CoSi", "note": "From either of two starts, a single point for PBEsol's value kept under half the moments of the state that it repeats, so it may be another magnetic state's. From either of two starts, a single point for RPBE's value kept under half the moments of the state that it repeats, so it may be another magnetic state's. r²SCAN gave the host's atoms at the faces moments of up to 1.1 μB, though the crystal isn't a magnet. It tends to overstate metals' magnetism.", "r2SCAN": 1.21}, {"member": "RhSi", "r2SCAN": 0.92}]}]}